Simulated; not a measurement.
{"material": "amorphous Hf₅₁Sc₃₂La₁₇ oxide", "family": "amorphous high-κ oxides", "design": {"base": "Hf", "second": "La", "second_percent": 17, "third": "Sc", "third_percent": 32, "fourth": null, "fourth_percent": 0, "nitrogen": 0}, "nominal_atomic_percent": {"Hf": 18.51, "La": 6.17, "O": 63.7, "Sc": 11.62}, "method": "One cell of this glass, which learned potentials quenched from the melt and DFT then relaxed. One cell's values scatter about the glass's. Springs kept the hot anions from pairing. So fast a quench leaves more disorder than a real glass has, and the composition may really crystallise or unmix. VASP then calculated the cells in r²SCAN+rVV10 at one k-point, without spin. A cell counts as relaxed if no force is over 0.15 eV/Å. A learned potential proposes how the ions follow a strain or a field, and directions in which it slides are pinned. That can leave one cell's modulus a fifth too high. The moduli are Voigt's averages, an upper bound. Neighbours are counted within 1.32 times the cation's usual distance to its three nearest anions, and their means are over the cations. The mean bond length averages each kind of bond's median. The formation energy is from the elements' crystals and molecules, whose runs had their own cutoff and k-meshes, with no correction. The electrons' responses are plain r²SCAN's. The spectrum is of independent electrons on a finer mesh, with the empty bands raised by HSE06's shift. Tauc's line is fitted where α is 30,000 to 200,000 per cm, and no gap is given where it ends well below the cells' lowest transitions. The index is at 633 nm, from ε∞ in a finite field, with that spectrum's dispersion.", "check_against_measurements": {"summary": "Against measurements on dense films and bulk glasses of oxides and oxynitrides, this method's mean error, and its root-mean-square error in a change, were: density 1% low and 5% (45 cases); Young's modulus 18% low and 21% (29 cases); index 1% high and 3% (34 cases); dielectric constant κ 3% low and 37% (76 cases); Tauc gap 13% low and 23% (31 cases, and 1 with no value). Over amorphous materials of all sorts, they were 1% high and 2% for 50 bond lengths, and 1% high and 13% for 53 coordination numbers. No formation energy or thermal conductivity was compared.", "properties": {"density": {"bar": "met", "least_change_taken_as_resolved": "12%"}, "Young's modulus": {"bar": "missed, with an error in a change of 21% (23% among films), against a bar of 11% and 64% for predicting no change", "least_change_taken_as_resolved": "26%"}, "refractive index": {"bar": "missed, with an error in a change of 4.1% among films, against a bar of 3.5% and 19% for predicting no change", "least_change_taken_as_resolved": "7%"}, "dielectric constant κ": {"bar": "missed, with an error in a change of 37% (45% among films), against a bar of 15% and 90% for predicting no change", "least_change_taken_as_resolved": "57%"}, "Tauc gap": {"bar": "missed, with an error in a change of 23%, against a bar of 9% and 39% for predicting no change", "least_change_taken_as_resolved": "26%"}, "mean bond length": {"bar": "missed, with an error in a change of 2.7% among films, against a bar of 2% and 22% for predicting no change", "least_change_taken_as_resolved": "4%"}, "mean coordination number": {"bar": "missed, with an error in a change of 13% (15% among films), against a bar of 10% and 69% for predicting no change", "least_change_taken_as_resolved": "17%"}}}, "atoms_in_the_cell": {"Hf": 19, "La": 6, "O": 65, "Sc": 12}, "density_g_per_cm3": 7.276, "youngs_modulus_gpa": 107.496, "mean_coordination": 6.297, "mean_bond_length_angstrom": 2.177, "formation_energy_ev_per_atom": -3.765, "bulk_modulus_gpa": 112.538, "shear_modulus_gpa": 40.086, "failures": [], "structure_from_the_learned_potential": {"cubic_cell_side_angstrom": 10.984, "positions_angstrom": {"Hf": [[9.503, 6.069, 8.0], [0.772, 2.969, 7.293], [1.397, 5.99, 5.48], [9.368, 2.263, 1.58], [3.682, 4.866, 2.899], [0.559, 5.119, 0.531], [3.459, 8.849, 7.506], [3.843, 7.318, 10.805], [1.078, 0.057, 2.338], [7.039, 10.915, 2.144], [5.077, 6.775, 5.674], [8.165, 3.212, 7.209], [8.286, 8.648, 5.883], [1.353, 1.463, 10.398], [2.177, 0.772, 5.264], [5.987, 7.86, 1.952], [4.248, 1.543, 8.043], [1.776, 6.259, 8.537], [0.627, 8.663, 10.51]], "La": [[9.528, 8.4, 2.352], [5.547, 10.581, 5.14], [5.918, 5.437, 8.563], [8.157, 5.371, 0.575], [8.468, 5.287, 4.341], [9.335, 0.875, 4.803]], "O": [[1.616, 4.556, 2.144], [0.689, 9.238, 1.481], [9.727, 8.247, 10.654], [5.258, 0.533, 1.19], [5.23, 4.831, 6.335], [0.189, 1.766, 8.76], [7.512, 3.424, 9.071], [5.507, 4.252, 3.642], [8.064, 6.314, 9.479], [1.604, 7.646, 4.308], [1.89, 1.735, 3.346], [5.669, 9.508, 3.04], [0.004, 5.691, 9.431], [1.71, 4.685, 7.237], [0.149, 1.322, 1.031], [7.506, 1.703, 0.896], [1.731, 6.896, 10.887], [6.95, 7.231, 5.23], [6.029, 4.03, 0.374], [1.708, 8.287, 8.694], [8.744, 7.953, 7.765], [10.823, 4.977, 4.697], [4.046, 3.069, 1.845], [7.952, 5.289, 6.942], [1.956, 9.999, 6.352], [3.89, 5.665, 1.083], [0.151, 6.842, 6.919], [6.071, 1.916, 7.007], [5.197, 7.496, 7.568], [0.509, 10.515, 9.828], [2.574, 1.925, 7.017], [3.599, 5.748, 9.405], [4.005, 8.995, 9.618], [4.704, 3.167, 9.257], [7.891, 10.031, 4.313], [6.234, 1.39, 3.447], [6.946, 9.84, 6.817], [0.505, 2.024, 5.568], [8.806, 1.283, 7.305], [5.907, 7.188, 10.961], [2.828, 6.929, 6.755], [9.716, 7.861, 4.637], [0.335, 10.532, 4.177], [7.685, 3.157, 5.248], [4.058, 1.569, 4.848], [7.582, 6.759, 2.476], [1.857, 3.463, 10.53], [3.065, 0.881, 9.542], [4.368, 10.66, 7.265], [8.087, 3.84, 2.375], [9.071, 0.272, 2.346], [10.242, 6.251, 1.518], [8.452, 10.375, 9.243], [3.906, 8.46, 1.458], [4.196, 8.656, 5.389], [10.118, 2.567, 3.36], [4.497, 6.751, 3.544], [5.694, 0.625, 9.465], [10.021, 3.774, 0.387], [2.598, 0.423, 0.993], [2.567, 4.586, 4.564], [9.957, 9.994, 6.495], [10.005, 3.97, 7.404], [2.913, 10.482, 3.556], [7.39, 9.155, 1.087]], "Sc": [[0.854, 3.489, 3.724], [6.402, 2.378, 10.271], [3.803, 4.014, 10.879], [4.181, 10.688, 10.732], [6.258, 3.066, 2.182], [7.11, 0.275, 8.052], [5.583, 3.088, 5.285], [0.417, 8.943, 5.532], [10.127, 10.945, 8.315], [3.292, 8.494, 3.52], [3.887, 1.189, 2.632], [8.028, 8.436, 9.72]]}}, "structure_relaxed_by_dft": {"cubic_cell_side_angstrom": 10.982, "positions_angstrom": {"Hf": [[9.526, 6.053, 7.993], [0.781, 2.969, 7.29], [1.396, 5.986, 5.488], [9.367, 2.264, 1.574], [3.678, 4.876, 2.904], [0.553, 5.125, 0.531], [3.446, 8.851, 7.504], [3.853, 7.315, 10.798], [1.059, 0.068, 2.338], [7.046, 10.911, 2.159], [5.052, 6.775, 5.675], [8.173, 3.222, 7.204], [8.278, 8.641, 5.87], [1.357, 1.457, 10.396], [2.172, 0.776, 5.268], [5.978, 7.863, 1.957], [4.247, 1.533, 8.051], [1.789, 6.251, 8.538], [0.638, 8.657, 10.516]], "La": [[9.516, 8.421, 2.358], [5.529, 10.578, 5.132], [5.917, 5.429, 8.564], [8.149, 5.38, 0.58], [8.457, 5.288, 4.331], [9.311, 0.88, 4.805]], "O": [[1.617, 4.564, 2.148], [0.693, 9.241, 1.481], [9.732, 8.245, 10.63], [5.258, 0.553, 1.197], [5.243, 4.831, 6.338], [0.215, 1.756, 8.752], [7.48, 3.388, 9.055], [5.514, 4.259, 3.637], [8.071, 6.295, 9.458], [1.621, 7.644, 4.324], [1.882, 1.733, 3.349], [5.636, 9.514, 3.04], [0.013, 5.705, 9.437], [1.721, 4.685, 7.239], [0.146, 1.328, 1.023], [7.505, 1.691, 0.897], [1.743, 6.886, 10.877], [6.932, 7.23, 5.239], [6.018, 4.028, 0.377], [1.711, 8.283, 8.681], [8.742, 7.949, 7.75], [10.816, 4.951, 4.735], [4.032, 3.08, 1.859], [7.978, 5.284, 6.914], [1.94, 10.007, 6.361], [3.896, 5.681, 1.095], [0.164, 6.841, 6.932], [6.066, 1.912, 6.995], [5.197, 7.498, 7.568], [0.515, 10.507, 9.83], [2.58, 1.93, 7.013], [3.616, 5.737, 9.415], [3.98, 8.997, 9.618], [4.69, 3.152, 9.271], [7.894, 10.001, 4.257], [6.25, 1.393, 3.459], [6.976, 9.89, 6.785], [0.494, 2.018, 5.573], [8.835, 1.298, 7.302], [5.914, 7.175, 10.966], [2.839, 6.924, 6.752], [9.711, 7.836, 4.646], [0.326, 10.53, 4.178], [7.693, 3.136, 5.243], [4.056, 1.577, 4.835], [7.574, 6.764, 2.482], [1.85, 3.465, 10.532], [3.069, 0.871, 9.548], [4.357, 10.658, 7.258], [8.083, 3.834, 2.367], [9.085, 0.275, 2.343], [10.238, 6.262, 1.52], [8.466, 10.369, 9.222], [3.906, 8.473, 1.443], [4.177, 8.656, 5.388], [10.121, 2.571, 3.355], [4.496, 6.758, 3.546], [5.689, 0.61, 9.46], [10.015, 3.781, 0.383], [2.594, 0.424, 1.002], [2.57, 4.586, 4.574], [9.943, 9.987, 6.477], [10.014, 3.969, 7.472], [2.902, 10.488, 3.568], [7.383, 9.16, 1.113]], "Sc": [[0.853, 3.491, 3.725], [6.384, 2.363, 10.284], [3.797, 4.021, 10.885], [4.179, 10.676, 10.747], [6.256, 3.062, 2.187], [7.127, 0.299, 8.051], [5.58, 3.082, 5.276], [0.417, 8.947, 5.525], [10.146, 10.942, 8.297], [3.284, 8.507, 3.509], [3.871, 1.191, 2.626], [8.047, 8.423, 9.675]]}}, "run_times": ["melt and quench on the learned potential PET-MAD-S 1.6 (with VASP's single points, to correct its pressure), 6 runs (99 to 102 atoms): 7,744 to 9,690 s each on 4 vCPUs (AMD EPYC).", "r²SCAN+rVV10 relaxation in VASP, 6 runs (99 to 102 atoms): 639 to 3,854 s each on 16 vCPUs (AMD EPYC, Intel Xeon).", "r²SCAN response to a field in VASP, 4 runs (99 to 102 atoms): 2,729 to 5,316 s each on 16 vCPUs (AMD EPYC).", "r²SCAN+rVV10 force constants in VASP, 4 runs (99 to 102 atoms): 1,146 to 2,600 s each on 16 vCPUs (AMD EPYC).", "r²SCAN+rVV10 elastic constants in VASP, 5 runs (99 to 102 atoms): 1,391 to 3,482 s each on 16 vCPUs (AMD EPYC, Intel Xeon).", "HSE06 levels in VASP, 4 runs (99 to 102 atoms): 309 to 584 s each on 16 vCPUs (AMD EPYC).", "r²SCAN optical spectrum in VASP, 4 runs (99 to 102 atoms): 1,211 to 1,811 s each on 16 vCPUs (AMD EPYC).", "r²SCAN+rVV10 elastic constants in VASP, with no result: 2,197 s on 16 vCPUs (AMD EPYC)."]}